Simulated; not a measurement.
{"formula": "Pb4As2S6ICl", "space_group": "Pmn2_1", "property": "Bader charges", "method": {"name": "r²SCAN+rVV10, with Bader's analysis of the density", "program": "our DFT code", "known_error": "In our tests on over 100 crystals, our DFT code's and VASP's mean charges of an element differed by 0.01 e in the median, and by about 0.3 e at most, in perchlorates, where our DFT code's match a calculation with all the electrons."}, "notes": ["A Bader charge is not an oxidation state: in a salt it's usually smaller, and in an alloy it also counts how the atoms share the space.", "Our own script averages the atoms' charges, and gives any maximum of the density on a bond between two like atoms of a non-metal or metalloid to those atoms.", "The values leave out spin–orbit coupling.", "The remaining notes are on the crystal's structure and ground state.", "Without spin–orbit coupling, the gap in r²SCAN+rVV10 of a halide of Tl or Pb is typically about 10% too narrow.", "With spin–orbit coupling a gap in r²SCAN+rVV10 is usually too narrow, so it needn't be nearer the real one than the gap without."], "caution": "The crystal's structure or ground state is in some doubt; see the notes after the results.", "values": {"mean_charges_e": {"Pb": 1.12, "As": 0.8, "S": -0.8, "I": -0.52, "Cl": -0.71}, "mean_basin_volumes_Å3": {"Pb": 24.7, "As": 19.2, "S": 26.0, "I": 40.2, "Cl": 30.5}}, "structure": {"cell": {"a": 6.664, "b": 11.548, "c": 9.459}, "sites": [["Pb", "2a", 0, 0.0711, 0], ["Pb", "2a", 0, 0.1241, 0.4826], ["Pb", "2a", 0, 0.5853, 0.0571], ["Pb", "2a", 0, 0.6253, 0.5944], ["As", "2a", 0, 0.3284, 0.8222], ["As", "2a", 0, 0.8296, 0.2517], ["S", "2a", 0, 0.3481, 0.5859], ["S", "2a", 0, 0.8491, 0.487], ["S", "4b", 0.2483, 0.9561, 0.2026], ["S", "4b", 0.2506, 0.4537, 0.8682], ["I", "2a", 0, 0.2942, 0.1906], ["Cl", "2a", 0, 0.7911, 0.8983]], "relaxed_in": "r²SCAN+rVV10", "starting_structure": "a calculated one from the Materials Project"}, "ground_state": {"method": "r²SCAN+rVV10", "program": "our DFT code", "energy_above_hull_meV_per_atom": 1, "magnetic_order": "none"}, "notes_on_the_results": {"notes": ["The remaining notes are on the crystal's structure and ground state.", "The ground state's band edges weren't searched for again with spin–orbit coupling, so its gap with that may be too wide."]}, "run_times": {"this_property": ["Our DFT code, r²SCAN+rVV10 single point with Bader charges (28 atoms, 60 k-points): 32 s on 16 vCPUs (AMD EPYC)."]}}